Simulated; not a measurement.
{"material": "amorphous SiO₂/largely crystalline HfO₂ with an oxide layer of 75% La and 25% Rb", "family": "dipole layers between amorphous silica and largely crystalline hafnia", "design": {"dopant": "Rb", "codopant": "La", "share": 75}, "added_cations_1e14_per_cm2": {"La": 5.44, "Rb": 1.81}, "method": "Learned potentials made this structure. NEP89 quenched the two films, and PET-MAD relaxed them, and then, with every mass set to 25 u, melted the middle of the stack at 5000 K, held it at 3200 K for 4.5 ps, cooled it to 1400 K in 9 ps and then to 100 K, and relaxed it. r²SCAN at 500 eV (PAW, Γ point, dipole correction) then relaxed it for up to 12 steps, towards 0.12 eV/Å. Atoms tagged 0 stayed where the potentials put them, and those tagged 2 moved as one body. The undoped stacks' and crystalline oxides' values were calculated beforehand in the DFT code, with the same PAW files. A threshold shift is the vacuum step of a blank, which is the same stack with a layer of HfO₂, less this stack's.", "check_against_measurements": "This method missed its check: for six elements, differences between mean shifts were 0.32 V off, where 0.25 was allowed and predicting no change gives 0.44. That supports a large change's direction, and not its size. The other quantities are unchecked. No measured shift was compared for Rb.", "limits": "There is no silicon channel, gate metal or fixed charge, and the layer was put at the interface by hand. The potentials have no explicit long-range electrostatics. PET-MAD's energies favour large dipoles more than r²SCAN's do, so it probably exaggerates differences between layers. The slab's free faces can set its gap. The melt's height is fixed by an assumed volume for each oxide, which the added thickness mostly repeats.", "note": "This is one small glass. Its step scatters from glass to glass by 0.6 to 1.2 V, depending on the layer, so only the mean of many is a prediction. A state's shares are as the DFT code divides it among the atoms, and another division would give other shares.", "zero_of_the_shifts": "The blank only adds HfO₂ to HfO₂, which should shift nothing, yet its vacuum step lies 0.26 ± 0.05 V from that of the stack with no layer, for an unknown cause. So the zero of these shifts is unsure by about that much, and those from the blank were mostly more negative than the measured ones.", "threshold_shift_of_all_cells_V": {"mean": -1.153, "standard_error": 0.085, "cells": 126, "mean_from_the_stack_with_no_layer": -0.885}, "r2SCAN": {"vacuum_step_hafnia_less_silica_eV": 1.256, "slab_gap_eV": 3.145, "highest_filled_state_shares": {"O": 0.96, "Si": 0.0, "Hf": 0.04, "La": 0.0, "Rb": 0.0}, "lowest_empty_state_shares": {"O": 0.69, "Si": 0.25, "Hf": 0.0, "La": 0.02, "Rb": 0.03}, "threshold_shift_V": -2.03, "largest_force_left_eV_per_angstrom": 0.1, "dopants": {"La": {"effective_coordination_number": 4.94, "oxygen_bond_angstrom": 2.379, "share_of_its_oxygens_on_Si": 0.45, "share_of_its_oxygens_on_Hf": 0.64}, "Rb": {"effective_coordination_number": 6.35, "oxygen_bond_angstrom": 3.029, "share_of_its_oxygens_on_Si": 1.0, "share_of_its_oxygens_on_Hf": 0.0}}, "Si_O_Si_bridges": 43, "oxygens_on_one_Si": 10, "O_O_bonds": 0}, "structure_from_the_learned_potentials": {"cell_angstrom": [10.5, 10.5, 29.0], "elements": "O O O O O O Si O O O O Si O Si O O O O O O Si Si O O O Si O O Si Si O O Si O O O Si Si O O O Si O Si O Si O O O O O Si Si Si O O Si Si O Si O Si O Si O O O Si O O O Si O O O Hf O O O Hf Hf Hf O O O Hf Hf O O O O O O O O O O O Hf O O Hf O Hf O Hf O O Hf Hf O O Hf O O Hf Hf Hf O O O O O Hf Hf Hf O O O O O O Hf O O O Hf Hf O O Hf Hf O O O La O La La O O O O O La O O Rb La Rb O La", "tags": "100011010110110101000100011010111101001101001011100110001101101100100010121122221211212212122221111112212112212121122112222121111212211211122212111111111111111111", "positions_angstrom": [[9.35, 1.692, 11.9], [0.661, 9.747, 8.113], [6.392, 0.08, 5.848], [7.056, 6.276, 7.738], [10.143, 6.221, 13.224], [6.499, 4.526, 9.612], [3.548, 4.322, 8.36], [7.851, 5.96, 14.449], [1.014, 5.761, 5.49], [1.744, 9.274, 10.581], [9.191, 8.173, 14.808], [2.032, 4.522, 5.789], [5.052, 3.852, 18.404], [7.651, 9.079, 9.542], [0.21, 8.219, 5.995], [8.769, 2.23, 9.442], [8.786, 9.761, 6.838], [3.92, 5.272, 9.621], [6.623, 9.384, 8.263], [3.448, 2.837, 9.007], [7.683, 5.137, 8.669], [9.19, 9.742, 15.344], [4.848, 4.446, 7.391], [6.923, 8.059, 5.913], [3.56, 4.6, 5.137], [9.872, 6.793, 9.365], [4.846, 3.856, 11.671], [0.083, 6.417, 7.902], [1.511, 10.285, 9.38], [8.781, 2.547, 7.863], [6.578, 8.637, 10.661], [10.472, 2.339, 14.3], [2.108, 9.392, 12.184], [1.8, 0.264, 12.911], [0.452, 0.403, 5.735], [7.886, 2.375, 14.063], [10.4, 6.648, 6.292], [6.131, 1.59, 6.416], [0.391, 6.778, 10.623], [8.91, 8.104, 9.193], [1.228, 3.154, 5.34], [9.223, 1.63, 13.572], [7.602, 1.926, 6.975], [0.953, 1.858, 6.301], [1.246, 8.146, 12.81], [5.069, 4.354, 5.784], [8.808, 5.628, 9.728], [8.42, 10.361, 10.187], [9.16, 0.04, 13.907], [2.431, 1.623, 6.911], [10.278, 2.245, 7.355], [9.422, 1.102, 10.419], [8.794, 7.011, 13.727], [3.51, 1.493, 8.103], [5.62, 2.829, 5.464], [5.017, 1.381, 7.569], [4.536, 9.063, 13.74], [5.254, 4.966, 10.612], [8.871, 6.285, 5.805], [0.866, 6.674, 12.226], [0.498, 0.946, 9.98], [7.275, 6.494, 6.146], [5.72, 6.309, 11.439], [6.549, 7.618, 11.927], [2.263, 4.556, 7.401], [8.531, 4.134, 7.731], [8.117, 7.467, 12.305], [10.399, 9.663, 6.668], [6.222, 5.468, 5.392], [3.064, 0.186, 8.912], [3.89, 8.182, 14.917], [7.186, 9.444, 6.727], [0.446, 1.188, 20.182], [4.005, 10.082, 23.85], [0.595, 8.989, 19.828], [9.242, 7.843, 19.756], [9.242, 2.435, 21.849], [7.502, 7.642, 23.805], [7.508, 10.084, 23.853], [5.753, 3.683, 23.433], [5.893, 2.512, 19.592], [7.504, 1.024, 22.328], [7.544, 1.177, 20.173], [4.007, 1.458, 16.707], [4.003, 2.389, 23.8], [0.392, 10.309, 18.323], [4.008, 6.269, 22.327], [9.255, 10.405, 22.039], [7.441, 8.997, 19.893], [4.002, 4.832, 23.858], [0.521, 6.47, 20.222], [2.248, 2.429, 21.848], [0.508, 4.829, 23.863], [9.25, 7.683, 21.847], [5.757, 10.406, 22.036], [7.268, 4.819, 16.675], [9.225, 9.089, 18.138], [1.921, 1.184, 18.141], [2.01, 2.482, 19.69], [9.256, 6.403, 18.354], [4.854, 0.092, 14.11], [5.757, 8.934, 23.425], [5.751, 2.432, 21.845], [3.776, 3.669, 16.814], [7.503, 4.834, 23.862], [9.24, 2.556, 19.664], [9.35, 3.896, 18.049], [0.498, 2.387, 23.803], [9.252, 3.684, 23.437], [5.656, 7.936, 19.69], [5.756, 5.153, 22.043], [3.995, 1.482, 19.898], [7.505, 6.272, 22.333], [4.034, 6.642, 20.224], [3.898, 9.159, 19.842], [2.258, 8.931, 23.426], [0.509, 6.266, 22.33], [7.588, 10.367, 18.376], [0.44, 3.731, 20.0], [2.264, 7.678, 21.841], [7.497, 2.391, 23.806], [4.012, 7.64, 23.798], [9.256, 5.157, 22.05], [2.337, 7.807, 19.735], [4.004, 1.02, 22.325], [0.539, 5.2, 18.479], [7.489, 6.523, 20.259], [2.009, 6.638, 18.16], [5.205, 3.63, 15.262], [0.513, 7.637, 23.797], [2.33, 9.232, 17.705], [2.256, 5.151, 22.04], [9.256, 8.936, 23.43], [0.131, 10.054, 16.09], [6.474, 1.576, 17.919], [0.506, 10.078, 23.856], [7.59, 5.277, 18.567], [3.824, 0.021, 18.256], [3.644, 5.588, 15.961], [2.253, 10.403, 22.037], [0.504, 1.019, 22.33], [2.254, 3.683, 23.433], [5.632, 9.55, 18.048], [5.757, 7.682, 21.841], [0.467, 5.468, 16.372], [5.888, 6.431, 15.868], [7.495, 3.738, 19.874], [1.888, 7.292, 16.042], [9.232, 4.217, 15.589], [2.218, 3.858, 18.19], [7.858, 10.187, 16.166], [6.132, 6.768, 18.091], [2.547, 3.181, 15.1], [9.314, 1.148, 18.201], [6.156, 1.492, 15.549], [2.023, 5.606, 12.412], [5.902, 8.219, 13.283], [0.964, 3.679, 10.756], [3.679, 4.495, 13.684], [5.833, 1.241, 11.576], [3.687, 9.024, 12.326], [1.925, 1.07, 15.1]]}, "structure_after_r2SCAN": {"cell_angstrom": [10.5, 10.5, 29.0], "elements": "O O O O O O Si O O O O Si O Si O O O O O O Si Si O O O Si O O Si Si O O Si O O O Si Si O O O Si O Si O Si O O O O O Si Si Si O O Si Si O Si O Si O Si O O O Si O O O Si O O O Hf O O O Hf Hf Hf O O O Hf Hf O O O O O O O O O O O Hf O O Hf O Hf O Hf O O Hf Hf O O Hf O O Hf Hf Hf O O O O O Hf Hf Hf O O O O O O Hf O O O Hf Hf O O Hf Hf O O O La O La La O O O O O La O O Rb La Rb O La", "tags": "100011010110110101000100011010111101001101001011100110001101101100100010121122221211212212122221111112212112212121122112222121111212211211122212111111111111111111", "positions_angstrom": [[9.372, 1.593, 11.862], [0.661, 9.747, 8.113], [6.392, 0.08, 5.848], [7.056, 6.276, 7.738], [10.134, 6.015, 13.016], [6.502, 4.47, 9.552], [3.548, 4.322, 8.36], [7.775, 5.708, 14.136], [1.014, 5.761, 5.49], [1.724, 9.199, 10.53], [9.161, 7.876, 14.654], [2.032, 4.522, 5.789], [5.089, 3.558, 18.203], [7.637, 9.042, 9.535], [0.21, 8.219, 5.995], [8.777, 2.197, 9.429], [8.786, 9.761, 6.838], [3.931, 5.282, 9.595], [6.623, 9.384, 8.263], [3.448, 2.837, 9.007], [7.683, 5.137, 8.669], [9.124, 9.444, 15.163], [4.848, 4.446, 7.391], [6.923, 8.059, 5.913], [3.56, 4.6, 5.137], [9.866, 6.785, 9.353], [4.868, 3.734, 11.548], [0.083, 6.417, 7.902], [1.524, 10.261, 9.38], [8.781, 2.547, 7.863], [6.549, 8.594, 10.627], [10.371, 2.053, 14.309], [2.113, 9.265, 12.133], [1.849, 0.139, 12.853], [0.452, 0.403, 5.735], [7.799, 2.089, 13.91], [10.4, 6.648, 6.292], [6.131, 1.59, 6.416], [0.438, 6.745, 10.543], [8.888, 8.074, 9.145], [1.228, 3.154, 5.34], [9.171, 1.364, 13.505], [7.602, 1.926, 6.975], [0.953, 1.858, 6.301], [1.208, 8.044, 12.764], [5.069, 4.354, 5.784], [8.805, 5.62, 9.726], [8.426, 10.318, 10.141], [9.116, -0.244, 13.722], [2.431, 1.623, 6.911], [10.278, 2.245, 7.355], [9.435, 1.043, 10.379], [8.772, 6.775, 13.53], [3.51, 1.493, 8.103], [5.62, 2.829, 5.464], [5.017, 1.381, 7.569], [4.512, 8.902, 13.63], [5.259, 4.898, 10.559], [8.871, 6.285, 5.805], [0.895, 6.582, 12.14], [0.516, 0.933, 9.949], [7.275, 6.494, 6.146], [5.744, 6.227, 11.362], [6.555, 7.528, 11.861], [2.263, 4.556, 7.401], [8.531, 4.134, 7.731], [8.138, 7.383, 12.147], [10.399, 9.663, 6.668], [6.222, 5.468, 5.392], [3.064, 0.186, 8.912], [3.84, 8.078, 14.828], [7.186, 9.444, 6.727], [0.333, 0.778, 19.93], [3.874, 9.656, 23.6], [0.461, 8.573, 19.621], [9.108, 7.415, 19.511], [9.111, 2.009, 21.599], [7.371, 7.216, 23.555], [7.377, 9.658, 23.603], [5.622, 3.257, 23.183], [5.79, 2.129, 19.406], [7.373, 0.598, 22.078], [7.415, 0.772, 19.941], [3.915, 1.207, 16.569], [3.872, 1.963, 23.55], [0.263, 9.921, 18.151], [3.877, 5.843, 22.077], [9.124, 9.979, 21.789], [7.315, 8.591, 19.669], [3.871, 4.406, 23.608], [0.385, 6.056, 19.962], [2.117, 2.003, 21.598], [0.377, 4.402, 23.613], [9.119, 7.257, 21.597], [5.626, 9.98, 21.786], [7.132, 4.538, 16.379], [9.108, 8.686, 17.915], [1.775, 0.812, 17.865], [1.888, 2.085, 19.443], [9.097, 5.984, 18.104], [4.853, -0.064, 13.911], [5.626, 8.508, 23.175], [5.62, 2.006, 21.595], [3.736, 3.421, 16.661], [7.372, 4.407, 23.612], [9.118, 2.164, 19.423], [9.209, 3.5, 17.78], [0.367, 1.96, 23.553], [9.121, 3.257, 23.187], [5.529, 7.54, 19.472], [5.625, 4.727, 21.793], [3.869, 1.111, 19.647], [7.374, 5.846, 22.083], [3.907, 6.247, 19.963], [3.791, 8.797, 19.64], [2.128, 8.505, 23.176], [0.378, 5.84, 22.08], [7.468, 9.959, 18.174], [0.314, 3.326, 19.726], [2.133, 7.252, 21.591], [7.366, 1.964, 23.556], [3.881, 7.213, 23.548], [9.125, 4.73, 21.8], [2.223, 7.433, 19.51], [3.874, 0.594, 22.075], [0.418, 4.824, 18.243], [7.343, 6.105, 20.001], [1.902, 6.254, 17.942], [5.089, 3.296, 15.025], [0.382, 7.211, 23.547], [2.23, 8.856, 17.527], [2.125, 4.725, 21.79], [9.125, 8.509, 23.18], [0.052, 9.734, 15.917], [6.329, 1.164, 17.748], [0.375, 9.652, 23.606], [7.4, 4.861, 18.322], [3.743, -0.357, 18.062], [3.642, 5.342, 15.741], [2.122, 9.977, 21.787], [0.373, 0.592, 22.08], [2.123, 3.256, 23.183], [5.51, 9.154, 17.793], [5.626, 7.255, 21.591], [0.382, 5.172, 16.145], [5.849, 6.265, 15.631], [7.402, 3.334, 19.655], [1.831, 6.996, 15.857], [9.124, 3.97, 15.385], [2.173, 3.507, 18.005], [7.765, 9.847, 15.946], [6.002, 6.412, 17.856], [2.42, 2.96, 15.025], [9.176, 0.744, 17.986], [6.1, 1.232, 15.426], [2.064, 5.53, 12.295], [5.904, 8.059, 13.239], [0.739, 3.677, 10.772], [3.585, 4.152, 13.549], [5.98, 1.225, 11.603], [3.667, 8.796, 12.217], [1.857, 0.823, 15.133]]}, "run_times": ["melt and quench of 2 cells with the learned potential PET-MAD, 64 runs (162 atoms): 1,971 to 5,144 s each on 4 vCPUs (AMD EPYC, Intel Xeon).", "r²SCAN relaxation, 126 runs (162 atoms): 99 to 1,410 s each on 16 vCPUs (AMD EPYC, Intel Xeon).", "HSE06 single point, 4 runs (162 atoms): 381 to 1,614 s each on 16 vCPUs (AMD EPYC, Intel Xeon)."]}